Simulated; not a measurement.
{"material": "amorphous SiO₂/largely crystalline HfO₂ with an oxide layer of 75% Mg and 25% V", "family": "dipole layers between amorphous silica and largely crystalline hafnia", "design": {"dopant": "V", "codopant": "Mg", "share": 75}, "added_cations_1e14_per_cm2": {"Mg": 5.44, "V": 1.81}, "method": "Learned potentials made this structure. NEP89 quenched the two films, and PET-MAD relaxed them, and then, with every mass set to 25 u, melted the middle of the stack at 5000 K, held it at 3200 K for 4.5 ps, cooled it to 1400 K in 9 ps and then to 100 K, and relaxed it. r²SCAN at 500 eV (PAW, Γ point, dipole correction) then relaxed it for up to 12 steps, towards 0.12 eV/Å. Atoms tagged 0 stayed where the potentials put them, and those tagged 2 moved as one body. The undoped stacks' and crystalline oxides' values were calculated beforehand in the DFT code, with the same PAW files. A threshold shift is the vacuum step of a blank, which is the same stack with a layer of HfO₂, less this stack's.", "check_against_measurements": "This method missed its check: for six elements, differences between mean shifts were 0.32 V off, where 0.25 was allowed and predicting no change gives 0.44. That supports a large change's direction, and not its size. The other quantities are unchecked. No measured shift was compared for V.", "limits": "There is no silicon channel, gate metal or fixed charge, and the layer was put at the interface by hand. The potentials have no explicit long-range electrostatics. PET-MAD's energies favour large dipoles more than r²SCAN's do, so it probably exaggerates differences between layers. The slab's free faces can set its gap. The melt's height is fixed by an assumed volume for each oxide, which the added thickness mostly repeats.", "note": "This is one small glass. Its step scatters from glass to glass by 0.6 to 1.2 V, depending on the layer, so only the mean of many is a prediction. A state's shares are as the DFT code divides it among the atoms, and another division would give other shares.", "zero_of_the_shifts": "The blank only adds HfO₂ to HfO₂, which should shift nothing, yet its vacuum step lies 0.26 ± 0.05 V from that of the stack with no layer, for an unknown cause. So the zero of these shifts is unsure by about that much, and those from the blank were mostly more negative than the measured ones.", "threshold_shift_of_all_cells_V": {"mean": -0.298, "standard_error": 0.081, "cells": 127, "mean_from_the_stack_with_no_layer": -0.029}, "r2SCAN": {"vacuum_step_hafnia_less_silica_eV": -0.669, "slab_gap_eV": 1.753, "highest_filled_state_shares": {"Si": 0.0, "O": 0.94, "Hf": 0.05, "Mg": 0.01, "V": 0.01}, "lowest_empty_state_shares": {"Si": 0.01, "O": 0.26, "Hf": 0.01, "Mg": 0.0, "V": 0.72}, "threshold_shift_V": -0.597, "largest_force_left_eV_per_angstrom": 0.076, "dopants": {"Mg": {"effective_coordination_number": 3.92, "oxygen_bond_angstrom": 1.977, "share_of_its_oxygens_on_Si": 0.43, "share_of_its_oxygens_on_Hf": 0.57}, "V": {"effective_coordination_number": 3.86, "oxygen_bond_angstrom": 1.731, "share_of_its_oxygens_on_Si": 0.25, "share_of_its_oxygens_on_Hf": 0.5}}, "Si_O_Si_bridges": 42, "oxygens_on_one_Si": 11, "O_O_bonds": 0}, "structure_from_the_learned_potentials": {"cell_angstrom": [10.5, 10.5, 29.0], "elements": "Si O Si O O O O O O Si O O Si O O O Si O O O Si O O O Si O O O O O Si O Si Si Si Si Si Si O O O O O Si Si O O O Si O O Si O Si Si O O Si O Si O O O O Si O O O O O Si O O O O Hf O O O O Hf O O Hf O Hf Hf O O O O O Hf O Hf O Hf O Hf Hf Hf O Hf O Hf O Hf O Hf O O Hf O O Hf O Hf O O O O O O Hf Hf Hf Hf O O O O Hf O O O O O O O O O Hf O O O O O O Mg V O Mg O O Mg Mg Mg O O O O V Mg", "tags": "1101011001111011100000001111101011110001110010010010100110011011100100011222211212221212111121121112121222112221121122111211122112222222111122121111111111111111111", "positions_angstrom": [[8.369, 3.071, 11.972], [7.938, 2.394, 13.353], [9.562, 9.841, 6.768], [4.337, 10.002, 15.069], [8.583, 8.67, 6.16], [0.355, 10.346, 16.649], [8.031, 2.666, 15.989], [3.155, 3.699, 8.323], [9.185, 4.072, 6.063], [3.282, 5.402, 11.748], [3.049, 9.504, 12.832], [9.986, 3.326, 11.996], [6.384, 7.781, 9.754], [2.905, 9.26, 8.056], [4.898, 8.381, 9.466], [5.779, 3.585, 10.086], [3.493, 9.195, 9.553], [1.441, 1.63, 7.759], [7.373, 2.01, 6.243], [2.531, 6.176, 7.773], [7.741, 3.559, 6.694], [5.068, 5.57, 8.053], [2.299, 7.861, 5.832], [6.284, 1.317, 8.514], [0.492, 0.989, 15.557], [1.215, 3.076, 10.047], [0.618, 8.386, 12.428], [4.825, 4.99, 12.13], [8.305, 10.01, 12.653], [8.574, 0.166, 7.785], [6.867, 9.491, 12.339], [7.752, 3.458, 8.35], [2.81, 9.743, 14.573], [6.897, 2.584, 9.421], [6.11, 4.849, 11.095], [8.105, 1.599, 14.771], [7.122, 0.737, 7.258], [2.515, 6.272, 6.156], [0.587, 4.054, 7.779], [5.611, 0.018, 12.119], [3.654, 0.089, 10.433], [3.374, 5.627, 10.15], [2.121, 0.061, 5.855], [1.067, 1.28, 6.19], [0.727, 4.093, 11.233], [4.037, 5.784, 5.679], [10.129, 0.573, 5.856], [2.422, 8.388, 10.477], [3.575, 5.255, 8.607], [0.416, 9.106, 7.28], [7.51, 4.483, 11.846], [7.108, 8.424, 6.859], [0.702, 2.499, 16.041], [5.492, 5.781, 6.492], [1.964, 9.177, 6.73], [7.03, 8.581, 10.988], [2.481, 8.853, 17.924], [1.657, 3.068, 8.495], [7.347, 8.009, 8.418], [4.042, 0.386, 12.006], [0.259, 5.572, 10.892], [6.373, 9.893, 6.7], [2.868, 6.809, 12.5], [2.165, 4.263, 12.131], [2.173, 8.221, 12.055], [0.985, 2.749, 5.481], [1.237, 5.369, 5.607], [7.892, 2.193, 10.656], [6.233, 7.219, 6.226], [6.572, 4.59, 6.166], [0.334, 4.105, 6.178], [6.35, 6.238, 10.283], [5.777, 9.037, 17.087], [2.435, 8.18, 21.699], [0.672, 3.246, 23.514], [4.184, 7.066, 21.985], [5.93, 5.66, 21.5], [0.718, 1.43, 19.918], [4.285, 1.603, 19.877], [7.688, 0.439, 23.451], [5.882, 0.368, 19.38], [4.18, 3.25, 23.512], [0.679, 0.437, 23.456], [4.178, 1.815, 21.987], [9.456, 5.507, 15.252], [0.684, 7.063, 21.992], [9.349, 5.807, 19.328], [7.676, 3.249, 23.51], [9.44, 1.64, 18.041], [7.784, 4.439, 19.585], [4.33, 9.528, 19.485], [4.051, 2.604, 15.923], [9.427, 4.399, 23.087], [5.989, 6.654, 18.018], [5.885, 5.201, 19.4], [2.423, 0.403, 21.502], [9.429, 0.3, 19.436], [2.543, 1.302, 17.986], [7.954, 3.026, 18.006], [2.426, 4.398, 23.087], [2.352, 10.449, 19.364], [5.928, 2.931, 21.692], [0.619, 8.428, 17.182], [4.177, 5.69, 23.453], [0.674, 1.813, 21.985], [4.191, 8.498, 23.514], [7.47, 7.991, 17.954], [3.343, 6.291, 17.552], [5.929, 4.4, 23.081], [7.684, 8.499, 23.512], [5.935, 8.183, 21.69], [4.283, 7.942, 18.153], [1.776, 4.058, 18.018], [9.427, 5.659, 21.506], [2.523, 5.518, 19.216], [1.792, 0.534, 14.613], [9.437, 9.651, 23.083], [9.438, 8.181, 21.698], [2.136, 4.702, 14.996], [0.402, 9.453, 19.114], [9.656, 0.872, 14.6], [0.689, 8.496, 23.519], [0.726, 6.438, 19.795], [4.124, 2.7, 17.946], [0.61, 4.633, 16.261], [7.68, 1.815, 21.981], [5.937, 9.648, 23.082], [7.727, 6.994, 19.824], [8.66, 7.122, 13.233], [5.932, 0.406, 21.5], [7.675, 5.691, 23.459], [7.684, 7.066, 21.986], [4.181, 0.439, 23.455], [2.425, 2.927, 21.702], [9.433, 0.406, 21.495], [2.421, 5.655, 21.504], [9.927, 8.292, 15.241], [5.602, 1.262, 17.66], [4.157, 6.83, 19.885], [5.995, 3.759, 17.949], [0.678, 5.688, 23.464], [2.436, 9.648, 23.087], [7.579, 1.648, 19.807], [9.426, 2.933, 21.694], [2.149, 8.435, 15.179], [9.358, 7.385, 17.852], [3.604, 1.639, 12.833], [7.363, 7.627, 15.784], [9.828, 9.511, 13.611], [5.715, 8.569, 15.252], [7.678, 9.686, 18.991], [2.983, 2.972, 14.323], [6.206, 8.569, 13.581], [4.057, 4.229, 19.463], [0.824, 2.335, 18.14], [9.885, 6.968, 11.747], [2.751, 6.509, 15.606], [4.649, 7.352, 15.348], [6.982, 0.481, 14.997], [1.029, 6.51, 16.717], [9.577, 4.382, 17.856], [8.831, 7.026, 14.887], [5.326, 1.14, 15.715]]}, "structure_after_r2SCAN": {"cell_angstrom": [10.5, 10.5, 29.0], "elements": "Si O Si O O O O O O Si O O Si O O O Si O O O Si O O O Si O O O O O Si O Si Si Si Si Si Si O O O O O Si Si O O O Si O O Si O Si Si O O Si O Si O O O O Si O O O O O Si O O O O Hf O O O O Hf O O Hf O Hf Hf O O O O O Hf O Hf O Hf O Hf Hf Hf O Hf O Hf O Hf O Hf O O Hf O O Hf O Hf O O O O O O Hf Hf Hf Hf O O O O Hf O O O O O O O O O Hf O O O O O O Mg V O Mg O O Mg Mg Mg O O O O V Mg", "tags": "1101011001111011100000001111101011110001110010010010100110011011100100011222211212221212111121121112121222112221121122111211122112222222111122121111111111111111111", "positions_angstrom": [[8.434, 2.968, 11.933], [8.099, 2.148, 13.255], [9.562, 9.841, 6.768], [4.669, 9.741, 14.958], [8.583, 8.67, 6.16], [0.624, 10.027, 16.426], [8.364, 2.355, 15.849], [3.155, 3.699, 8.323], [9.185, 4.072, 6.063], [3.336, 5.297, 11.736], [3.312, 9.346, 12.728], [10.026, 3.31, 11.957], [6.418, 7.662, 9.729], [2.905, 9.26, 8.056], [4.936, 8.232, 9.391], [5.797, 3.511, 10.094], [3.574, 9.101, 9.504], [1.441, 1.63, 7.759], [7.373, 2.01, 6.243], [2.531, 6.176, 7.773], [7.741, 3.559, 6.694], [5.068, 5.57, 8.053], [2.299, 7.861, 5.832], [6.284, 1.317, 8.514], [0.804, 0.717, 15.391], [1.219, 2.986, 10.028], [0.786, 8.317, 12.325], [4.865, 4.88, 12.139], [8.55, 9.828, 12.463], [8.574, 0.166, 7.785], [7.075, 9.357, 12.258], [7.752, 3.458, 8.35], [3.144, 9.506, 14.478], [6.926, 2.552, 9.414], [6.15, 4.75, 11.114], [8.412, 1.319, 14.622], [7.122, 0.737, 7.258], [2.515, 6.272, 6.156], [0.587, 4.054, 7.779], [5.826, -0.103, 12.071], [3.834, -0.028, 10.365], [3.438, 5.595, 10.154], [2.121, 0.061, 5.855], [1.067, 1.28, 6.19], [0.761, 4.05, 11.178], [4.037, 5.784, 5.679], [10.129, 0.573, 5.856], [2.528, 8.275, 10.422], [3.575, 5.255, 8.607], [0.416, 9.106, 7.28], [7.515, 4.34, 11.892], [7.108, 8.424, 6.859], [1.054, 2.221, 15.858], [5.492, 5.781, 6.492], [1.964, 9.177, 6.73], [7.125, 8.457, 10.909], [2.885, 8.542, 17.692], [1.657, 3.068, 8.495], [7.347, 8.009, 8.418], [4.26, 0.248, 11.922], [0.33, 5.508, 10.734], [6.373, 9.893, 6.7], [2.971, 6.705, 12.494], [2.184, 4.199, 12.052], [2.337, 8.121, 12.004], [0.985, 2.749, 5.481], [1.237, 5.369, 5.607], [7.964, 2.133, 10.592], [6.233, 7.219, 6.226], [6.572, 4.59, 6.166], [0.334, 4.105, 6.178], [6.402, 6.124, 10.277], [6.176, 8.768, 16.93], [2.856, 7.798, 21.48], [1.093, 2.865, 23.295], [4.605, 6.685, 21.766], [6.35, 5.278, 21.281], [1.15, 1.072, 19.698], [4.677, 1.219, 19.657], [8.109, 0.058, 23.232], [6.301, -0.012, 19.166], [4.601, 2.869, 23.293], [1.099, 0.056, 23.237], [4.599, 1.434, 21.768], [9.822, 5.198, 14.992], [1.105, 6.682, 21.773], [9.757, 5.477, 19.113], [8.097, 2.868, 23.291], [9.868, 1.345, 17.854], [8.189, 4.109, 19.399], [4.747, 9.162, 19.266], [4.465, 2.313, 15.785], [9.847, 4.018, 22.868], [6.38, 6.328, 17.794], [6.291, 4.882, 19.191], [2.843, 0.021, 21.283], [9.852, -0.036, 19.215], [2.947, 0.962, 17.751], [8.341, 2.691, 17.862], [2.847, 4.017, 22.868], [2.788, 10.118, 19.142], [6.349, 2.549, 21.473], [1.015, 8.126, 16.967], [4.597, 5.309, 23.234], [1.095, 1.431, 21.766], [4.611, 8.117, 23.295], [7.874, 7.65, 17.76], [3.69, 5.956, 17.348], [6.35, 4.019, 22.862], [8.104, 8.118, 23.292], [6.355, 7.801, 21.471], [4.667, 7.586, 17.93], [2.138, 3.752, 17.833], [9.848, 5.278, 21.287], [2.92, 5.17, 19.026], [2.147, 0.301, 14.511], [9.858, 9.27, 22.864], [9.858, 7.799, 21.479], [2.509, 4.41, 14.822], [0.809, 9.116, 18.888], [9.979, 0.656, 14.407], [1.11, 8.114, 23.3], [1.134, 6.106, 19.576], [4.549, 2.371, 17.791], [0.956, 4.344, 16.064], [8.1, 1.434, 21.762], [6.358, 9.267, 22.863], [8.111, 6.637, 19.603], [8.884, 6.891, 13.043], [6.352, 0.025, 21.281], [8.096, 5.31, 23.24], [8.105, 6.684, 21.767], [4.602, 0.058, 23.236], [2.846, 2.546, 21.483], [9.853, 0.024, 21.276], [2.841, 5.273, 21.285], [10.25, 7.976, 15.02], [6.053, 0.957, 17.485], [4.57, 6.471, 19.66], [6.403, 3.453, 17.758], [1.099, 5.306, 23.245], [2.856, 9.267, 22.868], [7.992, 1.294, 19.596], [9.847, 2.552, 21.474], [2.462, 8.183, 15.023], [9.75, 7.062, 17.649], [3.827, 1.522, 12.709], [7.705, 7.315, 15.596], [10.019, 9.319, 13.5], [6.072, 8.294, 15.14], [8.105, 9.348, 18.774], [3.315, 2.677, 14.276], [6.468, 8.357, 13.45], [4.464, 3.885, 19.264], [1.248, 2.017, 17.945], [10.041, 6.992, 11.509], [3.096, 6.22, 15.404], [4.976, 7.106, 15.271], [7.351, 0.139, 14.852], [1.381, 6.219, 16.468], [9.957, 4.079, 17.643], [9.157, 6.719, 14.674], [5.712, 0.842, 15.565]]}, "run_times": ["melt and quench of 2 cells with the learned potential PET-MAD, 64 runs (163 atoms): 3,228 to 6,364 s each on 4 vCPUs (AMD EPYC, Intel Xeon).", "r²SCAN relaxation, 128 runs (163 atoms): 107 to 753 s each on 16 vCPUs (AMD EPYC, Intel Xeon).", "HSE06 single point, 4 runs (163 atoms): 547 to 902 s each on 16 vCPUs (AMD EPYC, Intel Xeon)."]}